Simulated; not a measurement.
{"formula": "YFe6Al6", "space_group": "Immm", "property": "plasma frequency and Fermi velocity", "method": {"name": "r²SCAN", "program": "The DFT code and BoltzTraP2 26.3.1", "known_error": "In our tests on 28 metals, its plasma frequencies missed the measured ones by 13% in the median and were mostly too high, most of all in the magnets Fe and FeSn, at 1.7 and 2.6 times the measured."}, "notes": ["BoltzTraP2 interpolated the bands from 1245 irreducible k-points. The sums over the Fermi surface are at 300 K, without spin–orbit coupling. The plasma frequency is Drude's, unscreened. All electrons are taken to have one mean free path λ, which isn't calculated. Correlations that make electrons heavier are left out.", "These are the figures of the magnetic order that is given, and can change much with that order.", "The remaining notes are on the crystal's structure and ground state.", "r²SCAN can give a metal moments that are too large, or that the real one lacks, and can choose the wrong order."], "caution": "The crystal's structure or ground state is in some doubt; see the notes after the results.", "values": {"plasma_frequency_eV": 3.25, "rms_fermi_velocity_1e5_m_per_s": 3.59, "resistivity_times_mean_free_path_1e-16_ohm_m2": 19.2, "lowest_plasma_frequency_eV": 2.4, "highest_plasma_frequency_eV": 4.32, "resistivity_times_mean_free_path_along_best_axis_1e-16_ohm_m2": 12.0, "resistivity_times_mean_free_path_along_worst_axis_1e-16_ohm_m2": 30.6, "spin_polarisation_of_current_percent": 51}, "structure": {"cell": {"a": 4.968, "b": 8.604, "c": 8.631}, "sites": [["Y", "2a", 0, 0, 0], ["Fe", "4h", 0, 0.2606, 0.5], ["Fe", "8k", 0.25, 0.25, 0.25], ["Al", "4g", 0, 0.338, 0], ["Al", "4i", 0, 0, 0.3472], ["Al", "4j", 0.5, 0, 0.1964]], "relaxed_in": "r²SCAN", "starting_structure": "a calculated one from the Materials Project"}, "ground_state": {"method": "r²SCAN", "program": "dft", "energy_above_hull_meV_per_atom": 0, "magnetic_order": "ferromagnetic", "kind_of_order_is_decided_in_this_method": false}, "notes_on_the_results": {"notes": ["The plasma frequency is 4.32 eV along b, 2.71 along c and 2.40 along a, with a root mean square of 3.25.", "The resistivity times λ is 12.0 × 10⁻¹⁶ Ω m² along b, 24.7 along c and 30.6 along a, with a harmonic mean of 19.2.", "The mean plasma frequency is 2.83 eV for the majority spin and 1.61 eV for the minority spin, which add in squares. In these sums the two spins have 0.24 and 0.21 states per eV and atom, with root-mean-square velocities of 4.29 and 2.59 × 10⁵ m/s. With one relaxation time, the current's spin polarisation is 51%, in favour of the majority spin.", "The remaining notes are on the crystal's structure and ground state.", "The magnetic order is undecided, since the lowest states are too close to rank with confidence."]}, "run_times": {"this_property": ["r²SCAN single point with band energies, 9 runs (13 atoms, 576 k-points, spin-polarised): from 21 s (bands at 72 k-points) to 47 s (bands at 415 k-points) on 16 vCPUs (AMD EPYC), summing to 5.7 min.", "BoltzTraP2, band interpolation and Boltzmann transport, 4 runs (13 atoms): from 5 s (14 bands, 72 irreducible k-points) to 15 s (15 bands, 1,245 irreducible k-points) on 4 vCPUs (AMD EPYC), summing to 34 s.", "Together these used 94 vCPU-minutes."]}}